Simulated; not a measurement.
{"formula": "TaVCo", "space_group": "Amm2", "property": "Bader charges", "method": {"name": "r²SCAN, with Bader's analysis of the density", "program": "our DFT code", "known_error": "In our tests on over 100 crystals, our DFT code's and VASP's mean charges of an element differed by 0.01 e in the median, and by about 0.3 e at most, in perchlorates, where our DFT code's match a calculation with all the electrons."}, "notes": ["Sites are numbered by element in the order of the structure's list, and are given only where an element's atoms differ by 0.05 e or more.", "A Bader charge is not an oxidation state: in a salt it's usually smaller, and in an alloy it also counts how the atoms share the space.", "Our own script averages the atoms' charges, and gives any maximum of the density on a bond between two like atoms of a non-metal or metalloid to those atoms.", "Electrons between the atoms, as in an electride, count as an atom's unless the density has a maximum there.", "The values leave out spin–orbit coupling.", "The remaining notes are on the crystal's structure and ground state.", "r²SCAN puts the magnetic metals Cr, Fe and Co too low in energy beside many of their compounds, so one that has been made can seem unstable, most of all where that element is among its competing phases.", "r²SCAN can give a metal moments that are too large, or that the real one lacks, and can choose the wrong order."], "values": {"mean_charges_e": {"Ta": 0.6, "V": 0.39, "Co": -0.99}, "charges_of_unlike_sites_e": {"V1": 0.53, "V2": 0.24, "Co1": -1.42, "Co2": -0.76, "Co3": -0.88}, "mean_basin_volumes_Å3": {"Ta": 15.9, "V": 11.4, "Co": 13.8}}, "structure": {"cell": {"a": 7.859, "b": 4.91, "c": 8.517}, "sites": [["Ta", "4c", 0.1923, 0, 0], ["Ta", "4c", 0.3189, 0, 0.33], ["V", "4c", 0.2658, 0, 0.6641], ["V", "4d", 0, 0.2444, 0.2579], ["Co", "2a", 0, 0, 0.5032], ["Co", "2b", 0.5, 0, 0.8419], ["Co", "4e", 0.5, 0.2409, 0.0823]], "relaxed_in": "r²SCAN", "starting_structure": "a calculated one from the Open Quantum Materials Database"}, "ground_state": {"method": "r²SCAN", "program": "our DFT code", "energy_above_hull_meV_per_atom": 17, "magnetic_order": "antiferromagnetic"}, "run_times": {"this_property": ["Our DFT code, r²SCAN single point with Bader charges (24 atoms, 300 k-points, spin-polarised): 3.5 min on 16 vCPUs (AMD EPYC)."]}}